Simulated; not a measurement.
{"formula": "CaAg2Te2", "space_group": "P-3m1", "property": "infrared spectrum", "method": {"name": "r²SCAN+rVV10, from the harmonic vibrations at Γ and the Born charges, with the response to a field in r²SCAN", "program": "dft", "known_error": "In our tests of r²SCAN on 200 measured infrared and Raman lines of 41 crystals, half of the frequencies were within 1.6% and nine in ten within 7%, soft ones worst, but no intensity was compared with a measurement."}, "notes": ["By symmetry, the optical modes are 2A1g + 2Eg, seen in Raman spectra alone; and 2A2u + 2Eu, seen in infrared spectra alone.", "Only a few kinds of bond are examined in naming a mode's motion, so it may also stretch others.", "The lines are at their harmonic, transverse frequencies. Stability away from Γ wasn't calculated. Intensities are areas, averaged over directions and for a mole of the formula as it's written. A relative one has the largest as 100, and is null where symmetry forbids the line. Brackets give the direction of the field that is absorbed. Only the main shares of the kinetic energy are given.", "The values leave out spin–orbit coupling.", "The remaining notes are on the crystal's structure and ground state.", "r²SCAN+rVV10 puts Cu's and Ag's filled d levels too high, so such a compound's gap is typically 0.6 to 1.1 eV too narrow, and can close.", "With spin–orbit coupling a gap in r²SCAN+rVV10 is usually too narrow, so it needn't be nearer the real one than the gap without."], "structure": {"cell": {"a": 4.551, "c": 7.538}, "sites": [["Ag", "2d", "1/3", "2/3", 0.392], ["Ca", "1a", 0, 0, 0], ["Te", "2d", "1/3", "2/3", 0.7676]], "relaxed_in": "r²SCAN+rVV10", "starting_structure": "a calculated one from the Alexandria database"}, "values": {"infrared_active_lines": 4, "strongest_line_cm-1": 159, "its_intensity_km_per_mol": 488, "total_intensity_km_per_mol": 865, "highest_polar_longitudinal_frequency_cm-1": 211, "lines": [{"frequency_cm-1": 47, "symmetry": "Eg", "relative_intensity": null, "raman_active": true, "kinetic_energy": "Ag 68%, Te 32%"}, {"frequency_cm-1": 72, "symmetry": "Eu (⊥ c)", "relative_intensity": 13, "raman_active": false, "kinetic_energy": "Ag 58%, Te 34%", "motion": "stretches Ag–Te"}, {"frequency_cm-1": 74, "symmetry": "A1g", "relative_intensity": null, "raman_active": true, "kinetic_energy": "Ag 88%"}, {"frequency_cm-1": 107, "symmetry": "Eg", "relative_intensity": null, "raman_active": true, "kinetic_energy": "Te 68%, Ag 32%", "motion": "stretches Ag–Te"}, {"frequency_cm-1": 113, "symmetry": "A2u (∥ c)", "relative_intensity": 12, "raman_active": false, "kinetic_energy": "Ag 57%, Te 41%", "motion": "stretches Ag–Te"}, {"frequency_cm-1": 139, "symmetry": "A1g", "relative_intensity": null, "raman_active": true, "kinetic_energy": "Te 88%", "motion": "stretches Ag–Te"}, {"frequency_cm-1": 159, "symmetry": "Eu (⊥ c)", "relative_intensity": 100, "raman_active": false, "kinetic_energy": "Ca 84%, Te 16%"}, {"frequency_cm-1": 180, "symmetry": "A2u (∥ c)", "relative_intensity": 52, "raman_active": false, "kinetic_energy": "Ca 90%"}]}, "ground_state": {"method": "r²SCAN+rVV10", "program": "dft", "energy_above_hull_meV_per_atom": 23, "magnetic_order": "none"}, "notes_on_the_results": {"notes": ["The Born charges, as means over directions and each element's atoms, are 1.15 for Ag, 2.65 for Ca and −2.47 for Te."]}, "run_times": {"this_property": ["r²SCAN+rVV10 finite-difference Γ-point phonons with their ground state (5 atoms, 196 k-points): 17 s on 16 vCPUs (AMD EPYC).", "r²SCAN DFPT permittivity and Born charges with their ground state (5 atoms, 196 k-points, further k-points of its own for the field's response): 18 s on 16 vCPUs (AMD EPYC).", "Together these used 9.3 vCPU-minutes."]}}